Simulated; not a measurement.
{"formula": "Ce3Ru2Au2Si4", "space_group": "Immm", "property": "plasma frequency and Fermi velocity", "method": {"name": "r²SCAN", "program": "The DFT code and BoltzTraP2 26.3.1", "known_error": "In our tests on 28 metals, its plasma frequencies missed the measured ones by 13% in the median and were mostly too high, most of all in the magnets Fe and FeSn, at 1.7 and 2.6 times the measured."}, "notes": ["BoltzTraP2 interpolated the bands from 1006 irreducible k-points. The sums over the Fermi surface are at 300 K, without spin–orbit coupling. The plasma frequency is Drude's, unscreened. All electrons are taken to have one mean free path λ, which isn't calculated. Correlations that make electrons heavier are left out.", "These are the figures of the magnetic order that is given, and can change much with that order.", "Where Ce's 4f states lie at the Fermi level, their correlation can make the real velocity and plasma frequency far lower.", "The remaining notes are on the crystal's structure and ground state.", "r²SCAN leaves the 4f electron of trivalent Ce at the Fermi level, which can make an insulator a metal. A partly filled 4f shell has several states in r²SCAN, and a calculation can end in one that is up to 0.1 eV per atom above the lowest.", "r²SCAN can give a metal moments that are too large, or that the real one lacks, and can choose the wrong order."], "caution": "The crystal's structure or ground state is in some doubt; see the notes after the results.", "values": {"plasma_frequency_eV": 1.9, "rms_fermi_velocity_1e5_m_per_s": 2.29, "resistivity_times_mean_free_path_1e-16_ohm_m2": 33.9, "lowest_plasma_frequency_eV": 1.64, "highest_plasma_frequency_eV": 2.15, "resistivity_times_mean_free_path_along_best_axis_1e-16_ohm_m2": 26.5, "resistivity_times_mean_free_path_along_worst_axis_1e-16_ohm_m2": 42.5}, "structure": {"cell": {"a": 4.236, "b": 4.268, "c": 24.302}, "sites": [["Ce", "2a", 0, 0, 0], ["Ce", "4j", 0.5, 0, 0.3473], ["Ru", "4i", 0, 0, 0.2494], ["Au", "4j", 0.5, 0, 0.1006], ["Si", "4i", 0, 0, 0.4511], ["Si", "4j", 0.5, 0, 0.2046]], "relaxed_in": "r²SCAN", "starting_structure": "a calculated one from the Open Quantum Materials Database"}, "ground_state": {"method": "r²SCAN", "program": "dft", "energy_above_hull_meV_per_atom": 0, "magnetic_order": "antiferromagnetic", "kind_of_order_is_decided_in_this_method": false}, "notes_on_the_results": {"notes": ["The plasma frequency is 2.15 eV along a, 1.88 along c and 1.64 along b, with a root mean square of 1.90. On their own k-mesh, these sums have 0.53 states per eV and atom at the Fermi level.", "The resistivity times λ is 26.5 × 10⁻¹⁶ Ω m² along a, 36.9 along c and 42.5 along b, with a harmonic mean of 33.9.", "The remaining notes are on the crystal's structure and ground state.", "The magnetic order is undecided, since the lowest states are too close to rank with confidence.", "Spin–orbit coupling takes the ground state's density of states at the Fermi level from 0.57 to 0.41 per eV per atom. So large a change may come from a sharp peak, and is then unreliable."]}, "run_times": {"this_property": ["r²SCAN single point with band energies, with its SCF unconverged, 6 runs (22 atoms, 225 k-points, spin-polarised): from 4.3 min (bands at 336 k-points) to 6.0 min (bands at 59 k-points) on 16 vCPUs (AMD EPYC), summing to 32 min.", "r²SCAN single point with band energies, 15 runs (22 atoms, 225 k-points, spin-polarised): from 5.1 min (bands at 138 k-points) to 26 min (bands at 335 k-points) on 16 vCPUs, summing to 2.9 h.", "BoltzTraP2, band interpolation and Boltzmann transport, 4 runs (22 atoms, 28 bands): from 6 s (388 irreducible k-points) to 9 s (1,006 irreducible k-points) on 4 vCPUs (AMD EPYC), summing to 30 s.", "Together these used 55 vCPU-hours."]}}